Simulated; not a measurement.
{"formula": "RhIrSb6", "space_group": "C2/m", "property": "relaxed structure and formation energy", "method": {"name": "r²SCAN+rVV10", "program": "dft"}, "notes": ["A learned potential took the relaxation's first steps, and DFT finished it. No distortion of lower symmetry was looked for, except any that an order of spins or orbitals brings, so the crystal may be unstable against one.", "The values with spin–orbit coupling rest on a further run, with no atom moved. All the others leave it out.", "The hull is built from a list of measured and predicted phases of these elements, in the same method. Most of those were relaxed by a learned potential and then loosely by DFT, which in a few left the potential's cell as it was.", "In our tests the cohesive energies of 22 transition metals missed by 0.4 eV per atom on average, and a compound carries its elements' errors in proportion.", "A label such as Sb1 counts that element's sites, in the structure's order.", "The formation energy is relative to fcc Rh, fcc Ir and rhombohedral Sb.", "Our list of phases has no other structure of this formula, so none was compared."], "caution": "Some of these results are doubtful; see the notes after them.", "structure": {"cell": {"a": 13.125, "b": 9.284, "c": 9.285, "beta": 134.97}, "sites": [["Rh", "4e", 0.25, 0.25, 0], ["Ir", "4f", 0.25, 0.25, 0.5], ["Sb", "4i", 0.1604, 0, 0.5073], ["Sb", "4i", 0.1603, 0, 0.8147], ["Sb", "8j", 0.0007, 0.3462, 0.6611], ["Sb", "8j", 0.1537, 0.1604, 0.1532]], "relaxed_in": "r²SCAN+rVV10", "before_relaxation": {"source": "a calculated one from the Alexandria database", "space_group": "C2/m", "cell": {"a": 13.263, "b": 9.381, "c": 9.382, "beta": 134.97}, "sites": [["Rh", "4e", 0.25, 0.25, 0], ["Ir", "4f", 0.25, 0.25, 0.5], ["Sb", "4i", 0.1602, 0, 0.5064], ["Sb", "4i", 0.1599, 0, 0.8149], ["Sb", "8j", 0.0006, 0.3455, 0.6607], ["Sb", "8j", 0.1545, 0.1601, 0.1541]]}}, "values": {"formation_energy_eV_per_atom": -0.412, "energy_above_hull_meV_per_atom": 0, "cohesive_energy_eV_per_atom": 4.19, "band_gap_eV": 0.0, "states_at_fermi_level_per_eV_per_atom": 0.001, "unenhanced_sommerfeld_coefficient_mJ_per_K2_per_mol_of_atoms": 0.002, "density_g_per_cm3": 8.51, "volume_Å3_per_atom": 25.01, "magnetic_order": "none", "formation_energy_with_spin_orbit_eV_per_atom": -0.404, "band_gap_with_spin_orbit_eV": 0.0, "states_at_fermi_level_with_spin_orbit_per_eV_per_atom": 0.001, "dimensions_of_bonding": 3, "is_polar": false, "nearest_neighbours_Å": {"Ir–Sb": 2.62, "Rh–Sb": 2.62}, "neighbours": {"Rh": "6 Sb at 2.62 Å [octahedron, angles 85 to 95°]", "Ir": "6 Sb (2 at 2.62 and 4 at 2.63 Å) [octahedron, angles 85 to 95°]", "Sb1": "2 Ir at 2.62 Å and 2 Sb at 2.86 and 2.98 Å", "Sb2": "2 Rh at 2.62 Å and 2 Sb at 2.86 and 2.98 Å", "Sb3": "1 Rh at 2.62 Å, 1 Ir at 2.63 Å and 2 Sb at 2.86 and 2.98 Å", "Sb4": "1 Rh at 2.62 Å, 1 Ir at 2.63 Å and 2 Sb at 2.86 and 2.98 Å"}, "lowest_mixture_of_other_formulas": [{"formula": "IrSb3", "space_group": "Im-3", "share_of_atoms": 0.5, "formation_energy_eV_per_atom": -0.386, "structure_is_from": "the Materials Project"}, {"formula": "RhSb3", "space_group": "Im-3", "share_of_atoms": 0.5, "formation_energy_eV_per_atom": -0.436, "structure_is_from": "the Materials Project"}], "energy_above_that_mixture_meV_per_atom": 0}, "notes_on_the_results": {"notes": ["The states at the Fermi level are averaged over about 0.1 eV. The mesh of k-points doesn't resolve so few, so they and the Sommerfeld coefficient are only rough.", "The relaxed crystal is itself among the listed phases, one from Alexandria.", "No moments survive from a start with parallel spins.", "Any gap is under 0.05 eV, as the valence and conduction bands touch or nearly do. They are at most 0.03 eV apart.", "With spin–orbit coupling any gap is at most 0.03 eV.", "Its bands, in r²SCAN+rVV10, touch or overlap only slightly, and that functional can close a real gap."], "on_the_method": {"known_error": "On compounds with a large volume per atom in our tests, it missed measured formation enthalpies by 0.06 eV per atom and volumes by 1.7% on average. Its competing phases and elements may have used any of our builds. Put on one zero, their energies agreed within 0.13 meV per atom in nine of ten, but about one magnetic run in fifty ended in another state."}}, "run_times": {"relaxation_and_ground_state": ["The learned potential PET-MAD, first guess at the structure, which DFT may not use (16 atoms): 14 s on 4 vCPUs (AMD EPYC).", "r²SCAN+rVV10 single point, 4 runs (16 atoms): from 6 s (3×3×3 k-mesh, spin-polarised) to 13 s (6×6×6 k-mesh) on 16 vCPUs (AMD EPYC), summing to 34 s.", "r²SCAN+rVV10 relaxation (16 atoms, 105 k-points, 6 steps): 21 s on 16 vCPUs (AMD EPYC).", "r²SCAN+rVV10 single point with band energies, 3 runs (16 atoms, 108 k-points): from 13 s (bands at 15 k-points) to 39 s (bands at 171 k-points) on 16 vCPUs (AMD EPYC), summing to 66 s.", "r²SCAN+rVV10 single point with density of states (16 atoms, 60 k-points, 480-point k-mesh for the density of states): 24 s on 16 vCPUs (AMD EPYC).", "r²SCAN+rVV10+SOC single point with density of states (16 atoms, 60 k-points, 480-point k-mesh for the density of states): 9.4 min on 16 vCPUs (AMD EPYC).", "r²SCAN+rVV10+SOC single point with band energies (16 atoms, 60 k-points, bands at 13 k-points): 31 s on 16 vCPUs (AMD EPYC).", "Together these used 3.3 vCPU-hours."]}}